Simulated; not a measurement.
{"formula": "AsSF", "space_group": "P2_1/m", "property": "point defect", "of": {"defect": "interstitial S"}, "method": {"name": "HSE06 supercell at one k-point, with the atoms held where r²SCAN+rVV10 left them after a search in PBEsol, and corrected for its size", "program": "VASP 6.6.1, with our DFT code for the band gap and the permittivities, and pydefect 0.10.1 for the correction"}, "notes": ["Charges from +2 to −2 were calculated, in a supercell of 48 atoms whose images lie 10.4 Å apart. There, at one mean-value k-point, away from Γ, VASP relaxed 22 defect structures with PBEsol, and then, with r²SCAN+rVV10, the best at each charge that the defect held. A relaxation stops, often at its first step in the second functional, once it is predicted to gain under 4 meV more in the first or 8 meV in the second, and that gain is counted. One that runs out of steps may have up to 50 meV left. The size correction (after Kumagai and Oba) uses a static permittivity of 3.9 to 9.7 by axis.", "Only its likeliest places were calculated, so a lower one may have been missed. Only the nearest neighbours are listed, so longer bonds may be left out.", "The remaining notes are on the crystal's structure and ground state.", "The gap in r²SCAN+rVV10 is typically 20 to 30% too narrow, by our tests."], "caution": "Some of these results are doubtful; see the notes after them.", "structure": {"cell": {"a": 4.668, "b": 3.266, "c": 8.117, "beta": 92.7}, "sites": [["As", "2e", 0.2366, 0.25, 0.1702], ["S", "2e", 0.764, 0.25, 0.6393], ["F", "2e", 0.6166, 0.25, 0.1407]], "relaxed_in": "r²SCAN+rVV10", "starting_structure": "a calculated one from the Alexandria database"}, "values": {"host_band_gap_eV": 3.45, "stable_charges": null, "transition_levels": [{"charges": "+2/0", "above_valence_band_eV": null, "below_conduction_band_eV": null}, {"charges": "0/-2", "above_valence_band_eV": 2.73, "below_conduction_band_eV": 0.71}]}, "ground_state": {"method": "r²SCAN+rVV10", "program": "our DFT code", "energy_above_hull_meV_per_atom": 54, "magnetic_order": "none"}, "notes_on_the_results": {"notes": ["VASP then ran HSE06 on five of the defect's structures and on the perfect cell, with the atoms held. Those are the states that were stable in r²SCAN or might become so, and the hybrid hasn't tested any other charge. The valence-band top is the perfect cell's highest level, moved by r²SCAN's step from its k-point to the true top, and the gap of 3.4 eV is HSE06's by our DFT code.", "As the Fermi level rises through the gap, the defect's charge seems to go from +2 to 0, then −2. (+2/0) isn't settled: at a charge of +1, no state was found that holds its electron, but with a calculated band mass of 0.44 free-electron masses that would be bound too tightly for a hydrogen-like model. Whatever that state's energy, the charges +2 and 0 cross 0.16 eV above the valence-band top and 3.29 eV below the conduction-band bottom. The charge of 0 may not be stable at all, since the state at a charge of +1 may lie lower. (0/−2) lies 2.73 eV above the valence-band top and 0.71 eV below the conduction-band bottom. It takes more than one electron at once (negative U), and there the charge −1 lies 0.48 eV higher.", "Counting from the valence-band top, the study from r²SCAN+rVV10's energies, in the same gap, has (+2/0) unsettled at 0.11 eV; (0/−2) at 2.52 eV.", "At a charge of −2, it has 2 As at 2.28 Å and 2 F at 2.78 Å, and one S atom has moved 1.5 Å away from it. At a charge of 0, it has 1 S at 2.05 Å and 1 As at 2.29 Å, and one S atom has moved 0.9 Å away from it. At a charge of +2, it has 2 S at 2.05 to 2.10 Å, and one S atom has moved 1.0 Å off its site.", "At a charge of +2 at least one starting structure didn't settle, or rearranged the whole cell, and is left out.", "HSE06 often makes so wide a gap too narrow, by a few tenths of an eV or, in the widest, by over 2 eV, so levels may lie further from one edge or both than is given, and one just inside the true gap may be missed.", "The remaining notes are on the crystal's structure and ground state.", "The crystal's relaxation began in space group P-1 with 6 atoms in the primitive cell, and ended within 0.03 Å of the higher symmetry of space group P2_1/m.", "Started from a learned potential's guess instead, DFT relaxes the crystal into another form, with space group C2/m and 20.57 Å³ per atom, which is 5 meV per atom lower."], "on_the_method": {"known_error": "This sort of defect wasn't checked systematically, but donors' levels deeper than 0.1 eV were 0.3 eV from measured ones on average, and anion vacancies' 0.5 eV."}}, "run_times": {"this_property": ["Our DFT code, r²SCAN single point, 2 runs (6 atoms): 9 s (80 k-points) and 17 s (324 k-points) on 4 vCPUs (AMD EPYC).", "Our DFT code, r²SCAN single point with band energies, 3 runs (6 atoms, 80 k-points): from 10 s (bands at 75 k-points) to 12 s (bands at 60 k-points) on 4 vCPUs (AMD EPYC), summing to 33 s.", "Our DFT code, HSE06 single point with band energies (6 atoms, 80 k-points, bands at 6 k-points): 47 s on 16 vCPUs (AMD EPYC).", "Our DFT code, r²SCAN single point with band energies (6 atoms, 144 k-points, bands at 4 k-points): 13 s on 4 vCPUs (Intel Xeon).", "Our DFT code, r²SCAN DFPT Γ-point phonons, permittivity and Born charges with their ground state (6 atoms, 120 k-points, further k-points of its own for the field's response): 19 s on 16 vCPUs (AMD EPYC).", "pydefect, finite-size charge corrections, 27 runs: 1 to 3 s each on 4 vCPUs (AMD EPYC), summing to 54 s.", "Its runs, timed or not, include those on the perfect crystal, and the semilocal search for the defect's structures."]}}